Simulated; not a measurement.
{"formula": "Rb4CaCe3S8", "space_group": "R-3m", "property": "plasma frequency and Fermi velocity", "method": {"name": "r²SCAN+rVV10", "program": "The DFT code and BoltzTraP2 26.3.1", "known_error": "In our tests on 28 metals, its plasma frequencies missed the measured ones by 13% in the median and were mostly too high, most of all in the magnets Fe and FeSn, at 1.7 and 2.6 times the measured."}, "notes": ["BoltzTraP2 interpolated the bands from 146 irreducible k-points. The sums over the Fermi surface are at 300 K, without spin–orbit coupling. The plasma frequency is Drude's, unscreened. All electrons are taken to have one mean free path λ, which isn't calculated. Correlations that make electrons heavier are left out.", "These are the figures of the magnetic order that is given, and can change much with that order.", "Where Ce's 4f states lie at the Fermi level, their correlation can make the real velocity and plasma frequency far lower.", "The remaining notes are on the crystal's structure and ground state.", "r²SCAN leaves the 4f electron of trivalent Ce at the Fermi level, which can make an insulator a metal. A partly filled 4f shell has several states in r²SCAN, and a calculation can end in one that is up to 0.1 eV per atom above the lowest.", "r²SCAN+rVV10 can give a metal moments that are too large, or that the real one lacks, and can choose the wrong order."], "caution": "Some of these results are doubtful; see the notes after them.", "values": {"plasma_frequency_eV": 0.11, "rms_fermi_velocity_1e5_m_per_s": 0.1, "resistivity_times_mean_free_path_1e-16_ohm_m2": 533, "lowest_plasma_frequency_eV": 0.02, "highest_plasma_frequency_eV": 0.13, "resistivity_times_mean_free_path_along_best_axis_1e-16_ohm_m2": 365, "resistivity_times_mean_free_path_along_worst_axis_1e-16_ohm_m2": null, "spin_polarisation_of_current_percent": 100}, "structure": {"cell": {"a": 8.363, "c": 22.752}, "sites": [["Rb", "3a", 0, 0, 0], ["Rb", "9e", 0.5, 0, 0], ["Ca", "3b", 0, 0, 0.5], ["Ce", "9d", 0.5, 0, 0.5], ["S", "6c", 0, 0, 0.2328], ["S", "18h", 0.1635, 0.8365, 0.1014]], "relaxed_in": "r²SCAN+rVV10", "starting_structure": "a calculated one from the Alexandria database"}, "ground_state": {"method": "r²SCAN+rVV10", "program": "dft", "energy_above_hull_meV_per_atom": 0, "magnetic_order": "ferromagnetic", "kind_of_order_is_decided_in_this_method": false}, "notes_on_the_results": {"notes": ["The plasma frequency is 0.13 eV in the ab plane and 0.02 along c, with a root mean square of 0.11.", "The resistivity times λ is 365 × 10⁻¹⁶ Ω m² in the ab plane and 6700 along c, with a harmonic mean of 533. A product of over 999 isn't given as a value, since it is only rough, and the k-mesh's noise can make it far too low.", "The mean plasma frequency is 0.11 eV for the majority spin and 0.00 eV for the minority spin, which add in squares. In these sums the two spins have 1.35 and 0.00 states per eV and atom. With one relaxation time, the current's spin polarisation is 100%, in favour of the majority spin.", "A plasma frequency under 0.2 eV may be mostly the k-mesh's noise.", "The remaining notes are on the crystal's structure and ground state.", "The magnetic order is undecided, since the lowest states are too close to rank with confidence.", "The ground state's Fermi level lies less than 0.1 eV above a gap of about 1.3 eV, with 2 electrons between them for every 16 atoms, and less than 0.1 eV below a gap of about 0.8 eV, with 1 hole between them for every 16 atoms."]}, "run_times": {"this_property": ["r²SCAN+rVV10 single point with band energies, 5 runs (16 atoms, 8×8×8 k-mesh, spin-polarised): from 26 s (bands at 28 k-points) to 1.8 min (bands at 320 k-points) on 16 vCPUs, summing to 4.4 min.", "BoltzTraP2, band interpolation and Boltzmann transport, 3 runs (16 atoms, 3 bands): from 2 s (28 irreducible k-points) to 2 s (146 irreducible k-points) on 4 vCPUs (AMD EPYC), summing to 6 s.", "Together these used 71 vCPU-minutes."]}}